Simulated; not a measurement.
{"formula": "Bi4GeS7", "space_group": "Cm", "property": "spontaneous polarisation and its reversal", "method": {"name": "r²SCAN+rVV10, by the Berry phase along a path from a relaxed non-polar structure, at 0 K", "program": "The DFT code, with our own scripts for that structure, the path, the branch and the barrier", "known_error": "In our tests on 22 ferroelectric phases, the polarisation at 0 K was typically 28% from the one measured at finite temperature and usually too high, by half or more in all five with barriers under 5 meV per atom. At worst it was 6.6 times the measured one in SrBi₂Ta₂O₉ and 3.5 times in Sn₂P₂S₆, or 1.9 and 2.3 times other published values, which we took up only after seeing those misses. No measurement tests the barrier or the field."}, "notes": ["The polarisation is the change from the reference, a non-polar structure halfway to the reversed crystal, on the one branch that the Berry phase follows over 7 points of a path from there to the crystal, which are interpolated and not relaxed. It is the charge that this route carries, and one that moves other atoms, or turns whole molecules, can give another size or the opposite sign.", "The components add as vectors along the cell's oblique axes, and so aren't projections.", "The reference was relaxed with its symmetry held, and is given with its own axes, origin and order of sites.", "The search went on to far references, which take a large shear, or a shift of over 1.2 Å for some atom or 0.56 Å as a root mean square.", "Of three far references that were found, DFT was given only the two that a learned potential, PET-OMat, chose after relaxing each itself. No value here is the potential's.", "References were sought only in the crystal's primitive cell. An antipolar order that needs a larger cell wasn't tried, and could lie far lower, even below the crystal.", "Where a cation has a lone pair, as Pb, Bi and Sn can, r²SCAN can greatly overstate the polar distortion, as it did in PbTiO₃ and Sn₂P₂S₆.", "Spin–orbit coupling, which the path leaves out, may narrow the gap along it, and if it closes the gap the polarisation doesn't hold.", "The remaining notes are on the crystal's structure and ground state.", "The ground state's two gaps alone don't show whether spin–orbit coupling has inverted the bands.", "Without spin–orbit coupling, the gap in r²SCAN+rVV10 of a compound of Pb, Bi or Po can be far wider than the real one, as it is in PbTe and Bi₂Te₃.", "With spin–orbit coupling a gap in r²SCAN+rVV10 is usually too narrow, unless the bands are inverted, so it needn't be nearer the real one than the gap without."], "caution": "Some of these results are doubtful; see the notes after them.", "values": {"spontaneous_polarisation_μC_per_cm2": 2.8, "switching_barrier_upper_bound_meV_per_atom": 10.3, "polar_well_depth_upper_bound_meV_per_atom": -8.4, "ideal_switching_field_upper_bound_MV_per_cm": null, "its_components_along_the_axes_μC_per_cm2": {"a": 1.4, "c": 2.8}, "quanta_between_branches_μC_per_cm2": {"a": 70.1, "c": 64.9}, "shifts_along_the_polarisation_Å": {"Bi1": 0.07, "Bi2": 0.25, "Bi3": 0.11, "Bi4": 0.15, "Ge": 0.02, "S1": -0.08, "S2": 0.26, "S3": 0.22, "S4": 0.11, "S5": -0.4, "S6": -0.12, "S7": 0.01}, "reference_band_gap_eV": 0.9, "reference_energy_above_the_crystal_meV_per_atom": -8.4, "reference_structure": {"space_group": "C2/m", "cell": {"a": 12.909, "b": 3.96, "c": 11.995, "beta": 104.75}, "sites": [["Bi", "4i", 0.1203, 0, 0.4269], ["Bi", "4i", 0.3174, 0, 0.1643], ["Ge", "2a", 0, 0, 0], ["S", "2d", 0, 0.5, 0.5], ["S", "4i", 0.0337, 0, 0.7929], ["S", "4i", 0.2586, 0, 0.6435], ["S", "4i", 0.3484, 0, 0.9522]]}}, "structure": {"cell": {"a": 12.954, "b": 3.948, "c": 11.982, "beta": 105.05}, "sites": [["Bi", "2a", 0, 0, 0], ["Bi", "2a", 0.1419, 0, 0.426], ["Bi", "2a", 0.3061, 0, 0.1527], ["Bi", "2a", 0.6611, 0, 0.7484], ["Ge", "2a", 0.8962, 0, 0.5712], ["S", "2a", 0.0243, 0, 0.7722], ["S", "2a", 0.2789, 0, 0.6389], ["S", "2a", 0.3456, 0, 0.9436], ["S", "2a", 0.5272, 0, 0.5316], ["S", "2a", 0.662, 0, 0.0276], ["S", "2a", 0.7525, 0, 0.3532], ["S", "2a", 0.9615, 0, 0.2131]], "relaxed_in": "r²SCAN+rVV10", "starting_structure": "a calculated one from the Alexandria database"}, "ground_state": {"method": "r²SCAN+rVV10", "program": "dft", "energy_above_hull_meV_per_atom": 49, "magnetic_order": "none"}, "notes_on_the_results": {"notes": ["The shifts of the crystal's sites run from the reference to the crystal, and are measured from the mean of the S atoms. The largest shift in any direction is 0.85 Å, of S.", "Barrier to reversal: at most 10.3 meV per atom, which is the rise out of the reference, since that lies lower. The crystal needs only 1.9 meV per atom, or less, to fall into it, over a hump at 26% of the way. The points between the two are interpolated and not relaxed, and another route could be easier.", "No switching field is given, since the polarisation, as interpolated over 4 even steps, grows only slowly along part of the path, or falls there.", "The path has a gap at every point that was calculated.", "A far one, in space group P2/m, lies 172 meV per atom above the crystal. It gives no polarisation, since it has no gap, or one under 0.15 eV, in r²SCAN+rVV10 (whose gaps are usually too narrow).", "A far one, in space group P-1, lies 216 meV per atom above the crystal. It gives no polarisation, since it has no gap, or one under 0.15 eV, in r²SCAN+rVV10 (whose gaps are usually too narrow).", "The reference lies below the crystal, so the crystal is at best metastable.", "The remaining notes are on the crystal's structure and ground state.", "The crystal's relaxation moved far from the starting structure.", "The crystal's strongest bonds, judged by their lengths, formed layers before its relaxation, and now form a three-dimensional network."]}, "run_times": {"this_property": ["r²SCAN+rVV10 relaxation, 8 runs (12 atoms): from 14 s (36 k-points, 10 steps) to 42 s (144 k-points, 10 steps) on 16 vCPUs (AMD EPYC), summing to 3.3 min.", "r²SCAN+rVV10 single point with band energies, 4 runs (12 atoms): from 7 s (36 k-points, bands at 44 k-points) to 29 s (160 k-points, bands at 385 k-points) on 16 vCPUs (AMD EPYC), summing to 69 s.", "r²SCAN+rVV10 single point with band energies (12 atoms, 36 k-points, bands at 15 k-points): 17 s on 4 vCPUs (AMD EPYC).", "r²SCAN+rVV10 single point with Berry-phase polarisation, 7 runs (12 atoms, 243 k-points): 16 to 25 s each on 16 vCPUs (AMD EPYC), summing to 2.5 min.", "The learned potential PET-OMat, screening of polarisation-switching paths (12 atoms, 3 paths): 24 s on 4 vCPUs (AMD EPYC).", "r²SCAN+rVV10 single point (12 atoms, 324 k-points): 19 s on 16 vCPUs (AMD EPYC).", "Together these used 2.0 vCPU-hours."]}}